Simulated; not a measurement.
{"formula": "K2CO3", "space_group": "C2/c", "property": "refractive index and optical absorption", "method": {"name": "r²SCAN by independent particles, moved to HSE06's gap, without excitons, local fields, phonons or spin–orbit coupling", "program": "dft", "known_error": "In our tests on 54 crystals with direct gaps over 1.2 eV, it missed the refractive index measured below the gap by 3% on average, while Abbe numbers were about a quarter too high, and absorption near the edge was often only half the measured."}, "notes": ["Local fields, which are strong in a molecule or a molecular ion, would lower the index most along its bonds, and can halve the birefringence, though they hardly changed a carbonate's.", "The remaining notes are on the crystal's structure and ground state.", "The gap in r²SCAN is typically 20 to 30% too narrow, by our tests."], "structure": {"cell": {"a": 5.592, "b": 10.033, "c": 6.752, "beta": 100.83}, "sites": [["K", "4a", 0, 0, 0], ["K", "4e", 0, 0.3344, 0.25], ["C", "4e", 0, 0.6681, 0.25], ["O", "4e", 0, 0.7969, 0.25], ["O", "8f", 0.1719, 0.3959, 0.6872]], "relaxed_in": "r²SCAN", "starting_structure": "a calculated one from the Materials Project"}, "values": {"refractive_index_at_long_wavelengths": 1.53, "electronic_permittivity": 2.34, "refractive_index_at_589_nm": 1.54, "refractive_index_at_589_nm_by_polarisation": {"at 32° from c": 1.46, "along b": 1.58, "at 21° from a": 1.58}, "birefringence_at_long_wavelengths": 0.111, "birefringence_at_589_nm": 0.118, "abbe_number": 67, "onset_of_direct_absorption_at_1_per_μm_eV": 7.23, "onset_above_band_gap_eV": 1.44, "onset_of_direct_absorption_at_10_per_μm_eV": 8.37, "direct_absorption_at_589_nm_per_μm": 0, "efficiency_of_an_ideal_solar_cell_0.5_μm_thick_by_direct_absorption_percent": 0.0}, "measured": ["Measured on K2CO3 (monoclinic): refractive index 1.531 (at 589 nm, single index listed).", "Measured on K2CO3 (monoclinic): refractive index 1.426 (at 589 nm, lower of two listed indices).", "Measured on K2CO3 (phase not stated): refractive index 1.531 (anisotropic crystal).", "Measured on K2CO3 (monoclinic): refractive index 1.531 (at 589 nm, single value listed)."], "ground_state": {"method": "r²SCAN", "program": "dft", "energy_above_hull_meV_per_atom": 0, "magnetic_order": "none"}, "notes_on_the_results": {"notes": ["Every transition is moved up by 1.18 eV, which makes the least direct gap 5.79 eV, as in HSE06. That is also its band gap.", "The transition across r²SCAN's least direct gap, at Γ, is forbidden or nearly so: its Kane energy 2|p|²/m is under 0.01 eV. The first transition at that point whose mean Kane energy is 1 eV or more lies 1.56 eV higher.", "Direct absorption that is under 1 per μm, but can still matter in a thick piece, begins at the least direct gap of 5.79 eV.", "Some polarisation reaches 1 per μm at 7.18 eV, and at 7.53 eV all of them do, a spread of 0.35 eV. The first polarisation lies along b and the last at 25° from c, 90° apart.", "Up to 13 eV, the mean ε₂, smoothed, has peaks of 5.2 at 8.9 eV and 1.8 at 10.6 eV.", "The onsets share the error of HSE06's gap. In our tests on crystals other than halides to which it gave 4 to 6 eV, HSE06 missed 14 measured band gaps by 0.4 eV on average, nearly always too narrow, and 28 edges of absorption by as much, either way."]}, "run_times": {"this_property": ["HSE06 single point with band energies (12 atoms, 30 k-points, bands at 5 k-points): 14 s on 16 vCPUs (AMD EPYC).", "r²SCAN single point with independent-particle optics, 2 runs (12 atoms, 100 k-points): 12 s (1 k-point for the optics, 25 empty bands) and 3.0 min (39 empty bands) on 4 vCPUs (AMD EPYC).", "Together these used 16 vCPU-minutes."]}}